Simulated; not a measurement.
{"formula": "FeOsO4", "space_group": "I4_1md", "property": "lattice thermal conductivity", "of": {"temperature_K": 300}, "method": {"name": "the phonons' Boltzmann equation with three-phonon, four-phonon and isotope scattering but none by spins, and wave-like tunnelling between branches, on forces from r²SCAN+U", "program": "The DFT code, phono3py 4.13 and FourPhonon 1.3, with our own scripts for the force constants", "known_error": "In our test of r²SCAN near 300 K on 44 crystals that are bonded in three dimensions, it lay typically 13% above single crystals' measured values and 50% above polycrystals', and one in ten was off by a factor of 2. None of those was a metal or a magnet, or held hydrogen."}, "notes": ["Fe and Os are ordered here on sites with like surroundings, over which a real sample may mix them at random. The conductivity is the ordered model's. Scattering by disorder is left out, so the disordered alloy's may be several times lower, above all where it mixes unlike masses.", "The conductivity is a mean over directions, for the perfect lattice as it is at 0 K, whether or not that survives to this temperature.", "The force constants were fitted to the forces in 118 randomly displaced supercells, without the long-range forces of Born charges, for which the crystal's gap in r²SCAN+U is too narrow.", "The forces are those of the antiferromagnetic state that was calculated, at 0 K. Heat that the spins carry is left out, and so is their scattering of phonons. That scattering would lower the lattice's part, above all where the spins are disordered. In our test at 300 K, MnF₂, MnO and MnTe, and NiO and Fe₂O₃ with a U, came out at 0.7 to 1.4 times their measured conductivities, but Cr₂O₃ at 3.4 times.", "The strongest bonds set the cubic forces' share, which says little of a loosely held atom.", "The carriers' medians are weighted by the heat that each mode carries, and that of the free path needn't be the product of the other two. These medians follow whichever modes still carry the heat, so more scattering can raise them.", "Branches are counted from the lowest at each wavevector.", "The phonons' mesh has 686 wavevectors, and a listed mode's share of the heat is that of all its equivalent wavevectors together. The modes nearest Γ also stand for the longer waves that the mesh misses, so their shares, and those of the lowest frequencies, depend on the mesh.", "Tunnelling between branches is in the conductivity, and is left out of the shares of the heat and of the medians.", "The heat capacity and the diffusivity too are the vibrations' alone.", "Wavevectors q are in the reciprocal axes of the conventional cell.", "The values leave out spin–orbit coupling.", "The remaining notes are on the crystal's structure and ground state.", "The ground state's two gaps alone don't show whether spin–orbit coupling has inverted the bands.", "The magnetic orders were compared without spin–orbit coupling, which is strong on Os, and can change which is lowest.", "r²SCAN+U can choose the wrong magnetic order, or give one to a crystal that really has none."], "caution": "The crystal's structure or ground state is in some doubt; see the notes after the results.", "structure": {"cell": {"a": 6.481, "c": 6.088}, "sites": [["Fe", "4a", 0, 0, 0], ["Os", "4a", 0, 0, 0.4872], ["O", "8b", 0, 0.198, 0.2507], ["O", "8b", 0, 0.1982, 0.7312]], "relaxed_in": "r²SCAN+U (U = 2.5 eV on Fe)", "starting_structure": "a calculated one from the Open Quantum Materials Database"}, "values": {"conductivity_W_per_m_K": 16, "conductivity_by_axis_W_per_m_K": {"a": 16, "b": 16, "c": 17}, "isotopically_pure_conductivity_W_per_m_K": 17, "conductivity_in_100_nm_grains_W_per_m_K": 8.9, "conductivity_by_axis_within_one_100_nm_grain_W_per_m_K": {"a": 8.8, "b": 8.8, "c": 9.1}, "frequency_below_which_heat_is_carried_in_100_nm_grains_cm-1": {"50%": 95, "90%": 234}, "percent_of_heat_by_the_lowest_three_branches_in_100_nm_grains": 70, "lattice_thermal_diffusivity_mm2_per_s": 5.7, "isochoric_heat_capacity_MJ_per_m3_K": 2.9, "heat_carriers": {"median_free_path_nm": 77, "median_speed_km_per_s": 3.2, "median_lifetime_ps": 21, "percent_of_heat_capacity_that_carries_half_the_heat": 1.0}, "frequency_below_which_heat_is_carried_cm-1": {"50%": 74, "90%": 169}, "percent_of_heat_by_frequency_cm-1": {"0 to 25": 5, "25 to 50": 19, "50 to 75": 30, "75 to 100": 18, "100 to 125": 10, "125 to 150": 4, "150 to 175": 4, "175 to 200": 2, "200 to 225": 1, "225 to 250": 1, "over 250": 5}, "percent_of_heat_by_branch": {"1": 40, "2": 24, "3": 19, "4": 2, "5": 3, "6": 3, "7 to 36": 9}, "modes_that_carry_the_most_heat": [{"branch": 1, "at": "q = (1/7, 0, 0)", "equivalent_wavevectors": 4, "frequency_cm-1": 17, "speed_km_per_s": 2.3, "lifetime_ps": 460, "percent_of_heat": 4.9}, {"branch": 2, "at": "q = (1/7, 0, 0)", "equivalent_wavevectors": 4, "frequency_cm-1": 27, "speed_km_per_s": 3.6, "lifetime_ps": 150, "percent_of_heat": 3.9}, {"branch": 1, "at": "q = (1/7, 0, 1/7)", "equivalent_wavevectors": 8, "frequency_cm-1": 33, "speed_km_per_s": 3.2, "lifetime_ps": 97, "percent_of_heat": 3.8}, {"branch": 3, "at": "q = (1/7, 0, 1/7)", "equivalent_wavevectors": 8, "frequency_cm-1": 74, "speed_km_per_s": 6.5, "lifetime_ps": 24, "percent_of_heat": 3.8}, {"branch": 3, "at": "q = (1/7, 0, 0)", "equivalent_wavevectors": 4, "frequency_cm-1": 54, "speed_km_per_s": 7.1, "lifetime_ps": 26, "percent_of_heat": 2.7}, {"branch": 3, "at": "q = (0, 0, 1/7)", "equivalent_wavevectors": 2, "frequency_cm-1": 55, "speed_km_per_s": 6.9, "lifetime_ps": 45, "percent_of_heat": 2.4}, {"branch": 3, "at": "q = (1/7, 1/7, 1/7)", "equivalent_wavevectors": 8, "frequency_cm-1": 83, "speed_km_per_s": 5.9, "lifetime_ps": 21, "percent_of_heat": 2.4}, {"branch": 3, "at": "q = (1/7, 1/7, 0)", "equivalent_wavevectors": 4, "frequency_cm-1": 61, "speed_km_per_s": 5.7, "lifetime_ps": 37, "percent_of_heat": 2.1}], "heat_capacity_weighted_anharmonic_linewidth_percent_of_frequency": 1.4, "cubic_forces_at_classical_thermal_displacements_percent_of_harmonic": 15, "four_phonon_percent_of_heat_carrying_phonons_scattering": 4, "tunnelling_percent_of_conductivity": 2}, "ground_state": {"method": "r²SCAN+U", "program": "dft", "energy_above_hull_meV_per_atom": 6, "magnetic_order": "antiferromagnetic"}, "notes_on_the_results": {"notes": ["The conductivity would be 4% higher without four-phonon scattering, and 1% higher in the relaxation-time approximation.", "Our own correction for the longest sound waves, which phono3py's mesh samples poorly, gives 14% of the conductivity.", "The grains' walls are taken to scatter every phonon. The conductivity in grains includes 0.31 W/(m K) of tunnelling, which was calculated again with the walls' scattering added to the modes' widths. The values by axis within one grain include tunnelling.", "By the fitted force constants, the lowest optical mode at Γ is 129 cm⁻¹, moving the atoms mostly perpendicular to c, with 50% of its kinetic energy on Fe, 38% on Os and 13% on O; and the lowest mode of the waves that double the cell, at q = (1/2, 0, 1/2), is 86 cm⁻¹, moving the atoms mostly perpendicular to c, with 80% of its kinetic energy on Os and 12% on O. A mode can be low because its atoms are heavy, so these shares needn't show which atom is held most loosely.", "A separate calculation of its harmonic spectrum, by frozen waves, found no imaginary mode at its own wavevectors.", "The remaining notes are on the crystal's structure and ground state.", "The crystal lies 6 meV per atom above another structure of this formula, one from our own calculations in space group P2_12_12.", "The crystal has moments on Os, which has no U, and in our tests on such compounds so narrow a gap in r²SCAN+U was typically a seventh of HSE06's."]}, "run_times": {"this_property": ["Drawing of randomly displaced supercells: 3 s on 4 vCPUs (AMD EPYC).", "r²SCAN+U single point, 122 runs (spin-polarised): from 22 s (36 atoms, 45 k-points) to 5.8 min (60 atoms, 96 k-points) on 16 vCPUs, summing to 2.9 h.", "phono3py and FourPhonon, phonon Boltzmann transport with three-phonon scattering and randomly sampled four-phonon processes, after a fit of force constants to given forces (12 atoms, 686 three-phonon q-points): 3.4 min on 16 vCPUs (AMD EPYC).", "Together these used 48 vCPU-hours."]}}